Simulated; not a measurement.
{"formula": "SrBi2Nb2O9", "space_group": "Cmc2_1", "property": "point defect", "of": {"defect": "Pb on Bi's site"}, "method": {"name": "r²SCAN supercell at one k-point, searched from several starting structures in PBEsol, corrected for its size, and set against HSE06's band edges", "program": "VASP 6.6.1, with our DFT code for the band edges and the permittivity, and pydefect 0.10.1 for the correction", "known_error": "Twenty-four acceptors' levels were 0.26 eV from measured ones on average, and mostly too deep; formation energies were 0.5 eV off for Schottky and Frenkel pairs, nearly all in halides, and a like calculation of neutral oxygen vacancies was 0.8 eV off."}, "notes": ["Charges from +1 to −1 were calculated, in a supercell of 112 atoms whose images lie 11.2 Å apart. There, at one mean-value k-point, away from Γ, VASP relaxed eight defect structures with PBEsol, and then, with r²SCAN, the best at each charge that the defect held. A relaxation stops, often at its first step in the second functional, once it is predicted to gain under 4 meV more in the first or 8 meV in the second, and that gain is counted. One that runs out of steps may have up to 50 meV left. The size correction (after Kumagai and Oba) uses a static permittivity of 49 to 185 by axis.", "Spin–orbit coupling is left out, and could move a level in the 6p shell of Pb by half an eV or more, though hardly one in its 6s shell.", "Only the nearest neighbours are listed, so longer bonds may be left out. In such a compound of Bi and Nb, HSE06's gap may be too wide as well as too narrow, and the levels' depths err with it. The edges' error also passes into the formation energies of charged states, and of those with a shallow or localised carrier."], "caution": "Some of these results are doubtful; see the notes after them.", "structure": {"cell": {"a": 24.981, "b": 5.573, "c": 5.591}, "sites": [["Sr", "4a", 0, 0.25, 0], ["Bi", "8b", 0.1998, 0.2188, 0.078], ["Nb", "8b", 0.0835, 0.2504, 0.4966], ["O", "4a", 0, 0.297, 0.4636], ["O", "8b", 0.0675, 0.0188, 0.7378], ["O", "8b", 0.0847, 0.4754, 0.1987], ["O", "8b", 0.1567, 0.1833, 0.4613], ["O", "8b", 0.2501, 0.479, 0.2829]], "relaxed_in": "r²SCAN", "starting_structure": "a calculated one from the Materials Project"}, "values": {"host_band_gap_eV": 3.64, "stable_charges": [-1], "further_charges_may_be_stable": true, "transition_levels": [], "formation_energy_with_fermi_level_at_valence_band_top_eV": {"-1": 2.28}, "formation_energy_with_fermi_level_in_mid_gap_eV": 0.46, "growth_for_these_energies": {"favours_the_defect": "most", "chemical_potentials_from_elements_at_0_K_eV": {"Pb": -1.4, "Bi": -1.67}, "in_equilibrium_with": ["O₂ gas at 1000 K and 1 bar", "solid Sr₂Nb₂O₇ from the Materials Project", "solid PbO from the Materials Project", "solid Pb₁₄Nb₁₀O₃₉ from the Materials Project"]}}, "ground_state": {"method": "r²SCAN", "program": "our DFT code", "energy_above_hull_meV_per_atom": 0, "magnetic_order": "none"}, "notes_on_the_results": {"notes": ["Aligned by the mean electrostatic potential, HSE06's valence-band top lies 0.58 eV below r²SCAN's, and its conduction-band bottom 0.26 eV above r²SCAN's, whose gap is 2.80 eV with the supercell's settings. These values leave out spin–orbit coupling, which widens the ground state's gap by 0.02 eV. Unless it is said below, a deep level stays put while those edges move, so its depth changes by that edge's shift.", "At a charge of −1, it has 6 O at 2.40 to 2.66 Å, where Bi had 6 O at 2.16 to 2.67 Å. At a charge of +1, it has 6 O at 2.16 to 2.38 Å, where Bi had 5 O at 2.16 to 2.57 Å.", "The following capture's numbers are only for information, and aren't settled, since the energy of one of its two charges isn't. At a charge of 0 the defect can capture an electron from the conduction-band bottom, which frees 2.58 eV. The atoms then move, by 4.6 amu^½ Å in mass-weighted distance, and give 1.01 eV to phonons, so the emission peaks at 1.57 eV. Of that relaxation, 0.29 eV is the correction for the cell's size, mostly for the ions' polarisation beyond it. The motion and its forces are only those within the cell. By the forces that set off that motion, the phonons' mean energy is 53 meV, and so the Huang–Rhys factor is 19. That makes the band 0.54 eV wide at half its height in the cold, and 0.62 eV at 300 K. The two states' parabolas cross 0.61 eV up, which is the classical barrier to capture without light. Any error in HSE06's gap passes into these energies. This capture is at the level (0/−1), 1.06 eV above the valence-band top and 2.58 eV below the conduction-band bottom. That isn't among the levels above, since the state at a charge of 0 misses being stable by 0.22 eV where it comes nearest. In that state, with one unpaired electron and 67% of the atoms' spin on one Pb and three O, it has 6 O at 2.24 to 2.59 Å, where Bi had 6 O at 2.16 to 2.67 Å.", "At a charge of +1, but for the move of the valence-band top to HSE06's, holes are bound hardly more deeply than in the perfect crystal, if at all, and may lie on the host. So that charge isn't counted. Whether a charge more positive than −1 is stable isn't known, since that turns on an energy that this method can't give.", "These numbers aren't settled, and are only for information. With the Fermi level at the valence-band top, the formation energy came out at −0.27 eV at a charge of +1 and 1.23 eV at 0. Counted from the valence-band top, the runs put the level (+1/−1) at 1.27 eV.", "O₂ is taken as no richer than at 1000 K and 1 bar, and all else is at 0 K. With the Fermi level less than 1.36 eV below the conduction-band bottom its energy is below zero, so it would form until it had pushed the Fermi level back.", "The remaining notes are on the crystal's structure and ground state.", "Without spin–orbit coupling, a wide gap in r²SCAN of an oxide of Bi is typically within about 10% of the measured edge of absorption."]}, "run_times": {"this_property": ["Our DFT code, r²SCAN single point (28 atoms, 36 k-points): 16 s on 4 vCPUs (Intel Xeon 6975P-C).", "Our DFT code, HSE06 single point (28 atoms, 36 k-points): 2.2 min on 16 vCPUs (AMD EPYC).", "Our DFT code, HSE06 single point with band energies (28 atoms, 36 k-points, bands at 1 k-point): 3.3 min on 16 vCPUs (AMD EPYC).", "Our DFT code, r²SCAN single point with band energies (28 atoms, 72 k-points, bands at 4 k-points): 15 s on 16 vCPUs (AMD EPYC).", "Our DFT code, r²SCAN DFPT Γ-point phonons, permittivity and Born charges with their ground state (28 atoms, 48 k-points, further k-points of its own for the field's response): 3.0 min on 16 vCPUs (AMD EPYC).", "pydefect, finite-size charge corrections, 16 runs: 2 to 4 s each on 4 vCPUs (AMD EPYC), summing to 48 s.", "Its runs, timed or not, include those on the perfect crystal, and any on an element, but not those behind its hull of competing phases."]}}